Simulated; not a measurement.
{"formula": "SrPdCuAs2", "space_group": "P4/nmm", "property": "plasma frequency and Fermi velocity", "method": {"name": "r²SCAN", "program": "The DFT code and BoltzTraP2 26.3.1", "known_error": "In our tests on 28 metals, its plasma frequencies missed the measured ones by 13% in the median and were mostly too high, most of all in the magnets Fe and FeSn, at 1.7 and 2.6 times the measured."}, "notes": ["BoltzTraP2 interpolated the bands from 270 irreducible k-points. The sums over the Fermi surface are at 300 K, without spin–orbit coupling. The plasma frequency is Drude's, unscreened. All electrons are taken to have one mean free path λ, which isn't calculated. Correlations that make electrons heavier are left out."], "structure": {"origin_choice": 2, "cell": {"a": 4.371, "c": 10.187}, "sites": [["Sr", "2c", 0.25, 0.25, 0.2465], ["Pd", "2c", 0.25, 0.25, 0.6236], ["Cu", "2a", 0.75, 0.25, 0], ["As", "2b", 0.75, 0.25, 0.5], ["As", "2c", 0.25, 0.25, 0.8734]], "relaxed_in": "r²SCAN", "starting_structure": "a calculated one from the Open Quantum Materials Database"}, "values": {"plasma_frequency_eV": 3.8, "rms_fermi_velocity_1e5_m_per_s": 6.18, "resistivity_times_mean_free_path_1e-16_ohm_m2": 21.7, "lowest_plasma_frequency_eV": 2.44, "highest_plasma_frequency_eV": 4.32, "resistivity_times_mean_free_path_along_best_axis_1e-16_ohm_m2": 17.2, "resistivity_times_mean_free_path_along_worst_axis_1e-16_ohm_m2": 46.6}, "ground_state": {"method": "r²SCAN", "program": "dft", "energy_above_hull_meV_per_atom": 12, "magnetic_order": "none"}, "notes_on_the_results": {"notes": ["The plasma frequency is 4.32 eV in the ab plane and 2.44 along c, with a root mean square of 3.80. On their own k-mesh, these sums have 0.28 states per eV and atom at the Fermi level.", "The resistivity times λ is 17.2 × 10⁻¹⁶ Ω m² in the ab plane and 46.6 along c, with a harmonic mean of 21.7."]}, "run_times": {"this_property": ["r²SCAN single point with band energies (10 atoms, 256 k-points, bands at 50 k-points): 18 s on 4 vCPUs (AMD EPYC).", "r²SCAN single point with band energies, 4 runs (10 atoms, 256 k-points): from 11 s (bands at 115 k-points) to 27 s (bands at 320 k-points) on 16 vCPUs (AMD EPYC), summing to 71 s.", "BoltzTraP2, band interpolation and Boltzmann transport, 3 runs (10 atoms): from 4 s (6 bands, 50 irreducible k-points) to 6 s (5 bands, 270 irreducible k-points) on 4 vCPUs (AMD EPYC), summing to 16 s.", "Together these used 21 vCPU-minutes."]}}